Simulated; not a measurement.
{"formula": "Mn2SnS6", "space_group": "C2/m", "property": "electric field gradients and quadrupole couplings", "method": {"name": "r²SCAN+rVV10", "program": "dft", "known_error": "In our tests on 74 crystals, none a known magnet or with a U, 83 quadrupole couplings lay typically 10% from the measured ones, but small ones can be far off, and in four salts with nearly degenerate d orbitals Fe's Mössbauer splittings were mostly 1.6 to 3 times too large."}, "notes": ["The gradients are for atoms at rest. Vzz is the tensor's principal value of largest size. A coupling is the size of eQVzz/h, for the isotope's tabulated quadrupole moment Q (Stone, IAEA, INDC(NDS)-0833, 2021). A site's number counts its element's sites in the structure's order.", "Spin–orbit coupling is left out, which can move the gradients at and beside Sn. In our tests it moved some heavy elements' by next to nothing, and Bi's in Bi₂Se₃ by over half.", "The gradients are those of the magnetic state, whose order, uneven filling of the orbitals or slight distortion can give a site a gradient or an asymmetry that the structure's symmetry forbids. Where it makes a site's atoms differ, the largest is given. An NQR line leaves out the hyperfine field of that order, which would split it.", "The remaining notes are on the crystal's structure and ground state.", "Without a U, the gap in r²SCAN+rVV10 of a compound with moments on an open d shell can be several times too narrow.", "r²SCAN+rVV10 can choose the wrong magnetic order, or give one to a crystal that really has none."], "caution": "Some of these results are doubtful; see the notes after them.", "structure": {"cell": {"a": 13.09, "b": 3.481, "c": 8.176, "beta": 105.53}, "sites": [["Mn", "4i", 0.3286, 0, 0.6633], ["Sn", "2a", 0, 0, 0], ["S", "4i", 0.1499, 0, 0.5193], ["S", "4i", 0.1981, 0, 0.1547], ["S", "4i", 0.5156, 0, 0.784]], "relaxed_in": "r²SCAN+rVV10", "starting_structure": "a calculated one from the Alexandria database"}, "values": {"sites": {"Mn": {"Vzz_1e21_V_per_m2": -0.5, "asymmetry": 0.88, "Vzz_axis": "towards a neighbouring S", "isotope": "55Mn", "quadrupole_coupling_size_MHz": 4.02, "highest_NQR_line_MHz": 1.08}, "Sn": {"Vzz_1e21_V_per_m2": 3.43, "asymmetry": 0.25}, "S1": {"Vzz_1e21_V_per_m2": -2.24, "asymmetry": 0.12, "isotope": "33S", "quadrupole_coupling_size_MHz": 3.76, "highest_NQR_line_MHz": 1.88}, "S2": {"Vzz_1e21_V_per_m2": -4.22, "asymmetry": 0.28, "isotope": "33S", "quadrupole_coupling_size_MHz": 7.08, "highest_NQR_line_MHz": 3.59}, "S3": {"Vzz_1e21_V_per_m2": -3.41, "asymmetry": 0.7, "isotope": "33S", "quadrupole_coupling_size_MHz": 5.72, "highest_NQR_line_MHz": 3.08}}}, "ground_state": {"method": "r²SCAN+rVV10", "program": "dft", "energy_above_hull_meV_per_atom": 28, "magnetic_order": "antiferromagnetic"}, "notes_on_the_results": {"notes": ["By Löwdin's projections, Mn's d orbitals hold 5.38 electrons, and dxy + dx²−y² − (dxz + dyz)/2 − dz² is 0.00, with z along the axis of Vzz. These counts move charge from anions to cations, so they compare only between sites with like neighbours, and to about 0.03 electron. A positive imbalance makes Vzz more positive, but uneven p orbitals, which aren't counted, often outweigh it.", "Where the asymmetry is near 1, Vzz's sign and axis say little.", "The remaining notes are on the crystal's structure and ground state.", "The crystal's relaxation moved far from the starting structure."]}, "run_times": {"this_property": ["r²SCAN+rVV10 single point with electric field gradients (18 atoms, 144 k-points, spin-polarised): 49 s on 16 vCPUs (AMD EPYC).", "r²SCAN+rVV10 single point (18 atoms, 144 k-points, spin-polarised): 55 s on 16 vCPUs (AMD EPYC).", "Together these used 28 vCPU-minutes."]}}